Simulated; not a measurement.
{"formula": "Cs3Ag2Br2Cl3", "space_group": "I4/mmm", "property": "effective masses", "method": {"name": "r²SCAN+rVV10 without spin–orbit coupling or phonons, as the bare bands' conductivity masses, averaged over each edge's carriers at 300 K", "program": "The DFT code and BoltzTraP2 26.3.1", "known_error": "In our tests against HSE06 with spin–orbit coupling, r²SCAN's mean masses were 8% off for the electrons of 12 semiconductors and 13% off for the holes of nine, which were mostly too light."}, "notes": ["A carrier's mass is the harmonic mean over directions.", "The distance to the next band is the least at one k-point, among the states within 0.1 eV of the edge.", "Spin–orbit coupling splits a degenerate valence top, and can make the holes' density-of-states mass lighter.", "Values are capped at 50 mₑ. A heavier mass is only rough, and the interpolation's noise can make it far too light.", "Coordinates of k are in the reciprocal axes of the conventional cell.", "The remaining notes are on the crystal's structure and ground state.", "r²SCAN+rVV10 puts Cu's and Ag's filled d levels too high, so such a compound's gap is typically 1 to 2 eV too narrow, and can close."], "values": {"electron_mass_mₑ": 0.36, "electron_masses_by_direction_mₑ": {"in the ab plane": 0.29, "along c": 0.62}, "electron_density_of_states_mass_mₑ": 0.36, "effective_density_of_conduction_states_at_300_K_per_cm3": 5.5e+18, "conduction_bottom_at": "Γ", "distance_to_the_next_conduction_band_eV": 0.46, "hole_mass_mₑ": 1.0, "hole_masses_by_direction_mₑ": {"in the ab plane": 0.67, "along c": "over 50"}, "hole_density_of_states_mass_mₑ": 3.3, "effective_density_of_valence_states_at_300_K_per_cm3": 1.5e+20, "valence_top_at": "zone-boundary point k = (0.5, 0.5, 0)", "distance_to_the_next_valence_band_eV": 0.0}, "structure": {"cell": {"a": 5.143, "c": 27.223}, "sites": [["Cs", "2a", 0, 0, 0], ["Cs", "4e", 0, 0, 0.3642], ["Ag", "4e", 0, 0, 0.2124], ["Br", "4d", 0, 0.5, 0.25], ["Cl", "2b", 0, 0, 0.5], ["Cl", "4e", 0, 0, 0.1206]], "relaxed_in": "r²SCAN+rVV10", "starting_structure": "a calculated one from the Alexandria database"}, "ground_state": {"method": "r²SCAN+rVV10", "program": "dft", "energy_above_hull_meV_per_atom": 39, "magnetic_order": "none"}, "notes_on_the_results": {"notes": ["Holes, whose edge lies at the zone-boundary point k = (0.5, 0.5, 0): 0.67 mₑ in the ab plane and over 120 along c, with a harmonic mean of 1.00. Their density-of-states mass, with all bands and valleys, is 3.26 mₑ. Two bands meet at the edge, to within 5 meV."]}, "run_times": {"this_property": ["r²SCAN+rVV10 single point with band energies, 2 runs (10 atoms, 25 k-points): 14 s (bands at 1 k-point) and 32 s (bands at 22 k-points) on 4 vCPUs (Intel Xeon).", "r²SCAN+rVV10 single point with band energies, 5 runs (10 atoms, 25 k-points): from 6 s (bands at 106 k-points) to 33 s (bands at 320 k-points) on 16 vCPUs, summing to 99 s.", "BoltzTraP2, band interpolation and Boltzmann transport (10 atoms, 3 bands, 526 irreducible k-points): 9 s on 4 vCPUs (AMD EPYC).", "Together these used 30 vCPU-minutes."]}}